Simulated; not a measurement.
{"formula": "TiN", "space_group": "Fm-3m", "property": "a first look at the mean thermal expansion and, from orthorhombic up, each axis's", "method": {"name": "quasi-harmonic phonons in a learned potential, starting from the crystal as relaxed in r²SCAN", "program": "the learned potential PET-OMAD", "settings": {"potential": "PET-OMAD"}, "run_in": "PET-OMAD", "by_quantity": ["bulk modulus: PET-OMAD, Reuss's bound at 300 K, on a structure that the potential relaxed and DFT didn't", "Grüneisen parameter, linear thermal expansion: PET-OMAD, quasi-harmonic to first order, on a structure that the potential relaxed and DFT didn't, at 300 K", "heat capacity: PET-OMAD, quasi-harmonic to first order, at constant pressure, on a structure that the potential relaxed and DFT didn't, at 300 K", "mean linear thermal expansion: PET-OMAD, quasi-harmonic to first order, on a structure that the potential relaxed and DFT didn't"], "in_general": "The potential, not DFT, relaxes the crystal, whose phonons are calculated with it pulled and pushed. Grüneisen's relation gives the expansion, at the volume of 0 K. A potential's phonons can change erratically with strain. Which axis expands most is often wrong. The potential gives the forces and stresses. Our own scripts relax the crystal and take its compliance and force constants by finite differences, phonopy interpolates those, and the scripts sum over the modes.", "caveats": ["This first-order formula was chosen here over the full quasi-harmonic one because it matched measured expansions better, and this crystal may have been among those compared."]}, "structure": {"cell": {"a": 4.232}, "sites": [["Ti", "4a", 0, 0, 0], ["N", "4b", 0.5, 0.5, 0.5]], "relaxed_in": "r²SCAN", "starting_structure": "a measured one from the Crystallography Open Database"}, "values": {"mean_linear_thermal_expansion_at_300_K_by_a_learned_potential_in_10⁻⁶/K": 6.4, "mean_linear_thermal_expansion_from_300_to_1000_K_by_a_learned_potential_in_10⁻⁶/K": 7.8, "mean_Grüneisen_parameter_at_300_K_by_a_learned_potential": 1.55, "thermal_pressure_coefficient_at_300_K_by_a_learned_potential_in_MPa/K": 5.1, "Reuss_bulk_modulus_at_300_K_by_a_learned_potential_in_GPa": "264.3 (and 271.5 at 0 K without vibrations)", "heat_capacity_at_constant_pressure_at_300_K_by_a_learned_potential_in_J/(K·mol_of_atoms)": 18.6, "thermal_expansion_along_a_at_300_K_by_a_learned_potential_in_10⁻⁶/K": 6.4, "thermal_expansion_along_b_at_300_K_by_a_learned_potential_in_10⁻⁶/K": 6.4, "thermal_expansion_along_c_at_300_K_by_a_learned_potential_in_10⁻⁶/K": 6.4}, "notes_on_the_results": {"notes": ["Thermal expansion, quasi-harmonic to first order, in the learned potential PET-OMAD, which learned PBEsol. The potential itself relaxed the crystal, to 9.28 Å³ per atom, and every value here is for that structure, which DFT didn't relax. The phonons are on a dense mesh, with the crystal pulled and pushed a little. It leaves out electrons, spins, defects, melting and other changes of phase, and any anharmonicity beyond the modes' shift with strain.", "At 300 K the mean linear coefficient is 6.4 × 10⁻⁶/K. The mean coefficient is 2.1 at 100 K, 4.8 at 200 K, 7.2 at 400 K, 7.6 at 500 K, 8.1 at 700 K, 8.3 at 1000 K and 8.4 at 1300 K, and averages 7.8 from 300 to 1000 K. The modes and the stiffness are kept as at 0 K, so a real crystal's coefficient usually rises further when hot.", "At 300 K the coefficient is the mean Grüneisen parameter, 1.55, times the heat capacity, 3.28 J/(K cm³), over three times the bulk modulus, 266.5 GPa by Reuss's bound, all at the volume that zero-point motion gives at 0 K. The first two multiply to the thermal pressure coefficient, by which the pressure rises at fixed volume: 5.10 MPa/K.", "The lower half of the modes, at 221 cm⁻¹ on average and with 95% of their kinetic energy on Ti, have a Grüneisen parameter of 1.56, and add 3.9 × 10⁻⁶/K to the mean coefficient. For the upper half (555 cm⁻¹, 95% on N) those are 1.54 and 2.4.", "Zero-point motion changes the static crystal's volume by +0.71%, and warming to 300 K by a further +0.30%. That takes the bulk modulus from the static crystal's 271.5 GPa to 264.3. The heat capacity at 300 K is 18.5 J/(K·mol of atoms) at constant volume, and 18.6 at constant pressure."]}, "run_times": {"this_calculation": ["The learned potential PET-OMAD, relaxation (2 atoms): 7 s on 4 vCPUs (AMD EPYC).", "The learned potential PET-OMAD, relaxation, and quasi-harmonic phonons in supercells (2-atom unit cell): 23 s on 4 vCPUs (AMD EPYC).", "Together these used 2.0 vCPU-minutes."]}}